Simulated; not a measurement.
{"step": "CoCp(CO)2* → Co(CO)2* + (Cp)*", "covered_by": "N(CH3)2*, 4 in the cell, or 2.7 a nm²", "abbreviations": {"Cp": "cyclopentadienyl, C5H5"}, "face": "CoSi₂(111)", "about": "Part of a network of reactions for the thermal atomic layer deposition of CoSi2 on itself. The slab was cut from the crystal at rev-vdW-DF2's lattice (a = 5.349 Å), and is 10.7 Å thick, with its lowest 50% of atoms held and Si outermost. In rev-vdW-DF2 it had the lowest surface energy of 18 endings of 9 low-index faces that aren't polar, each in its smallest cell, at chemical potentials midway between those of the film's equilibria with its two neighbouring solids. In rev-vdW-DF2's tests of this slab with Cl, CO and an adatom, a finer k-mesh than the energies' moved an energy of adsorption by up to 0.02 eV (1.6%), a wider cell (where the site was the same) by 0.01 eV (1.2%), and more held layers by 0.09 eV (7.5%), where the percentages are of those energies' mean size.", "method": "Plane-wave PAW DFT in our DFT code. rev-vdW-DF2 made the structures and vibrations, from starts that learned potentials proposed, and r²SCAN+rVV10, optB88-vdW and RPBE are single points on those structures. optB88-vdW is close kin to rev-vdW-DF2, so their agreement shows little. RPBE has no dispersion, so it binds large fragments too weakly, to the slab and to each other. A star marks what is adsorbed. Energies are electronic, with no zero-point energy unless they say so. PET-MAD ran with D3 dispersion. The slab is Co48Si96, with its lowest 72 atoms held, in a cell of 1.49 nm² by 30 Å, with a dipole correction. Its k-mesh is 2×2 shifted for structures and 3×3 shifted for energies, which are extrapolated from a Gaussian smearing of 0.2 eV. Each energy had a search for lower electronic states. rev-vdW-DF2's also tested for a magnet, and the other methods have spin only where it found one. In a bond or a structure the slab's atoms are marked (s) and the layer's (l), and z is from the slab's highest atom under the layer alone. Atoms count as bonded within 1.22 times the sum of their covalent radii plus 0.1 Å, and hollows of different stacking aren't told apart. Wavenumbers are with the slab held still, so by the reduced mass the stretch of a bond to one of its atoms is too low, by up to about half where that atom is much the lighter. The layer is held still too, so the stretch of a heavy atom's bond to one of its light atoms can be several times too low. The layer's copies are spectators, and whatever the equation names is added to them. Every structure has that same count, which stay whole on the slab but are arranged anew, and its energy is taken against the layer alone, as its own search arranged it, which needn't be the lowest way. What is added can squeeze the spectators into the rest of a small cell, which can cost more than on a wide face at this coverage. Only a metal atom that is added, bare or in a complex, may bond to spectators, and not if one of its ligands is their like. Any other bond to one counts as another species, and so as another step. Whether such a layer would form, or last at a process's temperature, isn't tested here. Each reactant and product is at its lowest found, in a cell of its own with the whole layer. But CoCp(CO)2* was sought by landing the free molecule, so a lower form may lie behind a barrier. A path may pass through such a form, and the values still count from the given one.", "the_layer_alone_in_rev-vdW-DF2": {"copies_by_their_bonds": {"N to 1 Co and 1 Si": 4}}, "search": "The learned potential PET-MAD began 32 scans, tried tops in 96 further arrangements of the spectators, and refined the lowest. DFT tried 2 of its lowest paths, and a lower one may exist. Moves between sites, of the spectators too, are taken to be faster than the step.", "known_errors": ["Against 15 barriers of small molecules on Ru, Rh, Ir and NiAl, derived from measurements (three are those of functionals that match molecular beams, one of them RPBE), the mean absolute error was 0.41 eV (46% of the mean size) in rev-vdW-DF2, 0.50 (55%) in r²SCAN+rVV10, 0.35 (39%) in optB88-vdW and 0.16 (18%) in RPBE. On average rev-vdW-DF2 put the 7 from the gas 0.56 eV (77%) too low, the 5 splittings on the surface 0.29 eV (31%) too low and the 3 recombinations 0.28 eV (22%) too high. In rev-vdW-DF2, 29 differences between them of over 0.2 eV (0.87 on average) were 58% off, and 86% had the right sign. So rev-vdW-DF2 missed our pass mark (0.2 eV and 25%, with differences under 50% off and 85% right in sign). RPBE met it. Trends between faces are barely tested. No measured case had a halogen, a precursor or a large ligand, or was on Mo or a silicide.", "In all 26 whole reactions that were checked against tabulated enthalpies (of metal halides, carbonyls and RuO₄), all four methods put the way from the gaseous precursor to the film too far uphill, by a mean 1.6 to 1.9 eV a molecule (47% to 57% of the mean size). Their spread doesn't show this error, and how it's shared among the steps is unknown.", "That check is of clean faces. Among spectators only two values were checked, water's binding among O on Ru and CO's barrier to burning among O on Rh (with 0.44 of a layer, against the measured 0.5), and the mean absolute error was 0.18 eV (20% of the mean size) in rev-vdW-DF2, 0.33 (37%) in r²SCAN+rVV10, 0.18 (21%) in optB88-vdW and 0.27 (30%) in RPBE. These are too few for a pass.", "A lower arrangement may exist. A fragment that is no step's reactant has seldom had such a start.", "Of 161 random states and tops on covered faces, a search twice as long from another seed found one lower by over 0.1 eV for 29 (18%), by 1.12 eV at most, and only a higher one for 25. It found one for 1 of the 2 that had none.", "In 14 random cases with no spin in the narrower cells, VASP's r²SCAN+rVV10 gave the saddles' heights over their two ends within 0.008 eV of this program's on average (1.0% of their mean size), and 0.04 eV at worst."], "outcome": "The top is a saddle that was converged on DFT's forces, with a negative curvature along its mode. DFT relaxations from its two sides gave the structures before and after it. Those could stop at 0.05 eV/Å, so either may be a shelf and no true minimum. The saddle's mode hardly changes the reacting Co–C distance, so it's mainly another motion, such as a turn, a slide or an approach to the slab.", "top_above_the_reactants_eV": {"covered": {"rev-vdW-DF2": 1.04, "r²SCAN+rVV10": 1.04, "optB88-vdW": 1.0, "RPBE": 0.97, "range": "0.07 eV, 7% of their mean size (0.04 eV without RPBE)"}, "clean": {"rev-vdW-DF2": 0.69, "r²SCAN+rVV10": 0.84, "optB88-vdW": 0.72, "RPBE": 0.81}}, "top_above_the_free_molecule_eV": {"covered": {"rev-vdW-DF2": -0.17, "r²SCAN+rVV10": -0.43, "optB88-vdW": -0.33, "RPBE": 1.63, "range": "2.06 eV, 322% of their mean size (0.26 eV without RPBE)", "signs": "differ, but only by RPBE's"}, "clean": {"rev-vdW-DF2": -0.64, "r²SCAN+rVV10": -0.79, "optB88-vdW": -0.6, "RPBE": 0.86}}, "entrance": "PET-MAD pressed the molecule through the layer onto the slab and lifted it off in several ways, and DFT relaxed only the highest point of the lowest one or two, with the height of its centre held and springs that keep its bonds from stretching far, which can raise it. A point whose layer then moved by over 0.8 Å is passed over, so the easiest way in may be lower. It lay 5.0 Å from the slab, and at -0.17 eV against the free molecule in rev-vdW-DF2. So no clear barrier over the gas was seen, but the potential may hide one further in.", "rates": {"about": "By transition-state theory, at kT/h over the highest in free energy of the top and the two sides, with no tunnelling, diffusion or count of equivalent paths. Where two fragments meet, a constant is per site, and is to be multiplied by both coverages. The adsorbate's atoms vibrate harmonically on a rigid slab, with imaginary modes and those under 50 cm⁻¹ raised to that, which understates the entropy of what is loosely bound. They leave out the layer's own vibrations and the entropy of its arrangements. The products apart have no energy here, so no rise to them is counted.", "°C": [200, 300, 400], "forward": {"rev-vdW-DF2_zero_point_change_to_the_top_eV": -0.1, "rev-vdW-DF2_prefactor_over_the_top_at_300_°C_per_s": "3.3e+13", "log10_rate_constant_per_s": {"rev-vdW-DF2": [3.4, 5.2, 6.5], "r²SCAN+rVV10": [3.4, 5.3, 6.6], "optB88-vdW": [3.8, 5.6, 6.9], "RPBE": [4.1, 5.9, 7.1], "range": [0.7, 0.7, 0.6], "range_without_RPBE": [0.4, 0.4, 0.4]}}, "from_the_gas": {"about": "Of an ideal gas that is trapped at every collision, and then either leaves or takes this step, on 15 sites a nm². It assumes a free way to where the path begins, which may be a ready hole in the layer, so the real chance may be orders of magnitude lower.", "collisions_per_site_and_s_at_10_Pa": [6000.0, 5500.0, 5000.0], "log10_chance_per_collision_if_the_way_in_is_free": {"rev-vdW-DF2": [-2.7, -2.9, -3.1], "r²SCAN+rVV10": [-0.2, -0.7, -1.1], "optB88-vdW": [-1.0, -1.5, -1.9], "RPBE": [-21.8, -18.7, -16.5], "range": [21.6, 18.0, 15.4], "range_without_RPBE": [2.5, 2.2, 2.0]}}}, "in_rev-vdW-DF2": {"apart": {"CoCp(CO)2*": "Co to 1 Co and 1 Si; C to 1 Co"}, "along_the_path": {"before": {"eV_against_the_top_on_the_structures_mesh": -1.04, "parting_Co1–C8_Å": 2.11, "bonded": "Co to 1 Co and 1 Si; C to 1 Co"}, "top": {"eV_against_the_top_on_the_structures_mesh": 0.0, "parting_Co1–C8_Å": 2.1, "bonded": "Co to 1 Co and 1 Si; C to 1 Co"}, "after": {"eV_against_the_top_on_the_structures_mesh": -1.65, "parting_Co1–C8_Å": 3.67, "bonded": "Co to 3 Co and 4 Si; C to 1 Si; C to 1 Co"}}, "at_the_top": {"bonds_to_the_slab_Å": {"Co1–Si(s)": [2.27], "Co1–Co(s)": [2.59], "C12–Co(s)": [1.94]}, "own_bonds_Å": {"C2–C4": 1.4, "C4–C6": 1.41, "Co1–C8": 2.1, "C6–C8": 1.44, "Co1–C10": 2.21, "C2–C10": 1.45, "C8–C10": 1.44, "Co1–C12": 1.86, "C12–O13": 1.19, "Co1–C14": 1.78, "C14–O15": 1.16}, "bader_charge_e": -0.6, "bader_charges_e": {"Co1": 0.45, "C2": -0.05, "C4": -0.03, "C6": -0.04, "C8": -0.13, "C10": -0.16, "C12": 0.65, "O13": -1.12, "C14": 0.85, "O15": -1.15}, "work_function_eV": {"the_layer_alone": 3.52, "with_it": 3.91}, "moment_of_the_cell_μB": 0.95, "wavenumbers_cm-1": "69i 47 61 67 69 91 104 106 129 150 171 237 301 334 357 402 446 464 492 549 582 690 747 790 806 821 844 863 979 989 1029 1038 1098 1234 1289 1304 1390 1423 1708 1908 3067 3091 3100 3118 3133", "to_the_nearest_spectators_Å": ["O15–H(l) 2.42", "O15–H(l) 2.79", "H11–H(l) 3.03"], "structure_Å": "Co1 0.00 0.00 1.67; C2 -1.79 -1.99 2.94; H3 -2.58 -2.53 2.41; C4 -1.97 -1.10 4.00; H5 -2.92 -0.83 4.45; C6 -0.72 -0.54 4.33; H7 -0.53 0.21 5.09; C8 0.28 -1.09 3.45; H9 1.35 -1.12 3.67; C10 -0.40 -1.99 2.55; H11 0.09 -2.82 2.04; C12 -1.54 1.03 1.49; O13 -2.19 1.65 2.28; C14 0.99 1.29 2.39; O15 1.51 2.03 3.12; Co(s) -1.39 0.67 -0.41; Si(s) -0.34 -1.36 -0.12; H(l) 3.57 3.32 3.06; H(l) 0.65 4.22 1.61; H(l) 0.91 -5.65 2.76"}}, "notes": ["In RPBE the reactant lies above the free molecule at this structure, so barriers and rates from that state mean little there."], "run_times": ["a search for a fragment's layers with the learned potential PET-MAD (234 atoms): 5,157 s on 16 vCPUs (AMD EPYC).", "anneals by molecular dynamics, and relaxations with a learned potential, and not DFT (180 atoms): 103 s on one shared H100.", "relaxations with a learned potential, and not DFT (180 atoms): 1 s on one shared H100.", "rev-vdW-DF2 relaxation of a slab in our DFT code, 4 runs (180 atoms): 101 to 228 s each on 16 vCPUs (AMD EPYC, Intel Xeon).", "rev-vdW-DF2 single point on a slab in our DFT code, with a search for lower electronic states, 3 runs (180 atoms): 62 to 1,088 s each on 16 vCPUs (AMD EPYC, Intel Xeon).", "a search for a fragment's poses with the learned potential PET-MAD (159 atoms): 2,742 s on 16 vCPUs (AMD EPYC).", "a search for a step's saddles with the learned potential PET-MAD, 2 runs (159 to 195 atoms): 7,800 to 10,193 s each on 16 vCPUs (AMD EPYC).", "a search for a fragment's poses among spectators with the learned potential PET-MAD (195 atoms): 1,875 s on 16 vCPUs (AMD EPYC).", "rev-vdW-DF2 search for a saddle and its ends in our DFT code, with the learned potential PET-MAD choosing the steps (195 atoms): 6,103 s on 16 vCPUs (AMD EPYC).", "r²SCAN+rVV10 single point on a slab in our DFT code, with a search for lower electronic states (180 atoms): 347 s on 16 vCPUs (AMD EPYC).", "optB88-vdW single point on a slab in our DFT code, with a search for lower electronic states (180 atoms): 307 s on 16 vCPUs (Intel Xeon).", "RPBE single point on a slab in our DFT code, with a search for lower electronic states (180 atoms): 82 s on 16 vCPUs (AMD EPYC).", "rev-vdW-DF2 single point on a slab in our DFT code, with a search for lower electronic states (195 atoms): 329 s on 32 vCPUs (AMD EPYC).", "r²SCAN+rVV10 single point on a slab in our DFT code, with a search for lower electronic states (195 atoms): 446 s on 32 vCPUs (AMD EPYC).", "optB88-vdW single point on a slab in our DFT code, with a search for lower electronic states (195 atoms): 323 s on 32 vCPUs (AMD EPYC).", "RPBE single point on a slab in our DFT code, with a search for lower electronic states (195 atoms): 294 s on 32 vCPUs (AMD EPYC).", "rev-vdW-DF2 force constants of an adsorbate by finite differences in our DFT code, 3 runs (195 atoms): 1,560 to 2,478 s each on 16 vCPUs (AMD EPYC, Intel Xeon)."]}